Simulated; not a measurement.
{"material": "amorphous Zn₀.₆Ti₀.₄O₁.₄ on GaN", "family": "amorphous insulators on GaN and silicon carbide", "design": {"channel": "GaN", "host": "Zn", "guest": "Ti", "share": 0.4, "nitrogen": 0}, "what": "one cell of amorphous Zn₀.₆Ti₀.₄O₁.₄", "formula": "Ti20Zn30O70", "method": "Quenched from the melt with the learned potential PET-MAD, which also gave the vibrations, and relaxed with its cell in r²SCAN (our DFT code). The gap with vibrations is from one snapshot, so its difference from the gap at rest is noisy. A gap is at Γ. It passes over one filled level for every 20 anions, and up to as many empty ones that are spread over fewer than ten atoms. The optical permittivity is from r²SCAN in VASP.", "check_against_measurements": {"summary": "Barriers for holes were compared with 18 photoemission values from three groups, mostly of simple oxides on GaN. A change of insulator within one group's values was 0.63 eV off, against 1.03 eV for predicting no change, but among the metal oxides alone it was hardly better than predicting no change. Barriers for electrons failed the same check (1.6 eV off, no better than no change), and oxynitrides, the interface's own dipole and the other properties are unchecked.", "properties": {"barrier for holes": {"bar": "missed, with an error in a change of 0.63 eV, where 0.5 was allowed and predicting no change gives 1.03", "least_change_taken_as_resolved": "0.65 eV"}}, "failed": {"barrier for electrons": "an error in a change of 1.63 eV, against a bar of 0.50 and 1.60 for predicting no change"}}, "known_limit": "Against 12 measured cases on GaN and SiC, ten of this method's conduction edges were within about 0.8 eV, as often high as low. MgO's was about 3 eV too low, and that of an oxide of Al and Ti 1.5 eV too high. So a change in the barrier for electrons between insulators was no better than predicting none.", "caveats": ["By our own rule, a cell is partly crystallised if its cations' strongest Bragg peak is over half a perfect crystal's. Glassy ones have 0.15 to 0.4 of it, and some lie between.", "The hybrid's gaps of these glasses can miss those of real films by about 2 eV either way. Silica's is 9.9 eV against a measured 8.9 (Afanas'ev and Stesmans, 2000), and MgO's barriers on GaN are 2.3 eV for holes and 0.1 for electrons, against a measured 1.2 and 2.8 (Supardan and colleagues, 2019)."], "quench_ps": 15.0, "partly_crystallised": false, "density_g_cm3": 4.357, "optical_permittivity_zz": 4.193, "gap_ev": {"r2scan": 2.988, "hse06": 4.224, "dielectric_dependent_pbe0": 4.869, "dielectric_dependent_pbe0_with_vibrations": 4.489}, "cations": {"Ti": {"anions_around": 5.2, "median_bond_angstrom": 1.905}, "Zn": {"anions_around": 4.1, "median_bond_angstrom": 1.986}}, "largest_force_left_ev_angstrom": 0.043, "structure_from_learned_potential": {"lattice_angstrom": [[11.576, 0.0, 0.0], [0.0, 11.576, 0.0], [0.0, 0.0, 11.576]], "sites_fractional": [["O", 0.4294, 0.9648, 0.7663], ["O", 0.5002, 0.8694, 0.0606], ["O", 0.4426, 0.5718, 0.5486], ["O", 0.0058, 0.0537, 0.2142], ["O", 0.3073, 0.2796, 0.3914], ["O", 0.1581, 0.4595, 0.1696], ["O", 0.225, 0.2339, 0.1827], ["Zn", 0.6831, 0.7135, 0.8511], ["Zn", 0.6032, 0.987, 0.741], ["Zn", 0.8698, 0.8796, 0.8521], ["O", 0.1488, 0.8118, 0.7324], ["O", 0.2725, 0.3836, 0.6113], ["O", 0.4483, 0.6066, 0.103], ["O", 0.3649, 0.2199, 0.7516], ["Zn", 0.623, 0.9238, 0.4647], ["O", 0.3891, 0.7245, 0.6996], ["Zn", 0.6246, 0.9463, 0.9829], ["Ti", 0.3053, 0.8721, 0.4562], ["Zn", 0.0702, 0.9685, 0.7586], ["Zn", 0.8143, 0.3765, 0.1783], ["O", 0.0331, 0.331, 0.5772], ["Zn", 0.2982, 0.5616, 0.6404], ["Zn", 0.6498, 0.2044, 0.5062], ["Ti", 0.5336, 0.6995, 0.5649], ["Zn", 0.5306, 0.4516, 0.1388], ["Zn", 0.7138, 0.4221, 0.6012], ["Ti", 0.3192, 0.8458, 0.7552], ["O", 0.6845, 0.4587, 0.0836], ["O", 0.3182, 0.7581, 0.1586], ["Ti", 0.1735, 0.3082, 0.5117], ["Ti", 0.4118, 0.6544, 0.2541], ["Ti", 0.9472, 0.5963, 0.8694], ["O", 0.7026, 0.8778, 0.8481], ["O", 0.0614, 0.5642, 0.7412], ["Zn", 0.9586, 0.4419, 0.668], ["Zn", 0.4039, 0.1375, 0.3872], ["Ti", 0.1669, 0.1575, 0.9098], ["O", 0.5189, 0.6792, 0.9096], ["O", 0.1757, 0.6344, 0.5557], ["O", 0.2945, 0.7928, 0.9147], ["Zn", 0.9881, 0.7663, 0.3876], ["O", 0.0899, 0.6605, 0.3034], ["Ti", 0.0655, 0.2009, 0.1948], ["O", 0.0251, 0.9108, 0.9145], ["O", 0.4296, 0.1292, 0.5583], ["Ti", 0.1959, 0.5953, 0.4034], ["O", 0.55, 0.5335, 0.2911], ["O", 0.8887, 0.8726, 0.312], ["O", 0.9604, 0.7198, 0.5405], ["Zn", 0.4325, 0.2954, 0.6143], ["Ti", 0.6339, 0.1468, 0.2278], ["O", 0.9738, 0.2902, 0.0919], ["Ti", 0.4126, 0.7476, 0.0225], ["Ti", 0.3073, 0.0894, 0.6465], ["O", 0.653, 0.9689, 0.3064], ["O", 0.512, 0.7651, 0.2931], ["O", 0.8807, 0.5255, 0.1924], ["O", 0.936, 0.4307, 0.8562], ["Zn", 0.7091, 0.4376, 0.9202], ["O", 0.6896, 0.0379, 0.1093], ["O", 0.5895, 0.4594, 0.8116], ["Ti", 0.824, 0.9915, 0.5865], ["Zn", 0.0334, 0.5651, 0.1604], ["O", 0.099, 0.8417, 0.1177], ["O", 0.1809, 0.3245, 0.9112], ["O", 0.727, 0.7472, 0.1838], ["O", 0.9121, 0.9777, 0.714], ["Zn", 0.5159, 0.4682, 0.4342], ["Ti", 0.055, 0.7017, 0.6651], ["O", 0.4426, 0.0842, 0.2019], ["O", 0.4857, 0.8427, 0.5174], ["O", 0.5557, 0.2401, 0.1036], ["O", 0.6123, 0.6728, 0.7006], ["O", 0.3055, 0.7251, 0.3846], ["Zn", 0.7707, 0.608, 0.0992], ["O", 0.5652, 0.3614, 0.5493], ["O", 0.8203, 0.5308, 0.6499], ["Ti", 0.3924, 0.203, 0.1195], ["O", 0.045, 0.2414, 0.3435], ["Zn", 0.1315, 0.7759, 0.9578], ["O", 0.7869, 0.288, 0.534], ["O", 0.35, 0.5135, 0.7951], ["Zn", 0.2802, 0.364, 0.786], ["O", 0.7575, 0.2357, 0.2351], ["O", 0.3632, 0.9724, 0.3632], ["O", 0.7907, 0.6098, 0.9268], ["Zn", 0.9252, 0.241, 0.4657], ["O", 0.0401, 0.6335, 0.9887], ["Zn", 0.2338, 0.3948, 0.044], ["O", 0.3793, 0.3725, 0.1468], ["O", 0.1126, 0.0945, 0.0385], ["Ti", 0.0135, 0.9595, 0.0729], ["O", 0.7827, 0.28, 0.9326], ["Zn", 0.6743, 0.1775, 0.9956], ["O", 0.1941, 0.1557, 0.5649], ["O", 0.5659, 0.183, 0.3675], ["O", 0.0131, 0.1832, 0.8549], ["O", 0.928, 0.7301, 0.7784], ["O", 0.3337, 0.158, 0.9826], ["O", 0.5962, 0.0862, 0.8808], ["O", 0.7637, 0.853, 0.5484], ["Zn", 0.4375, 0.1145, 0.8623], ["Ti", 0.7755, 0.8959, 0.2071], ["Zn", 0.1878, 0.8099, 0.2497], ["Ti", 0.9386, 0.2939, 0.9338], ["O", 0.2083, 0.0534, 0.7946], ["Ti", 0.2577, 0.3825, 0.2781], ["O", 0.8629, 0.9096, 0.0718], ["O", 0.1531, 0.4399, 0.4023], ["Zn", 0.013, 0.9974, 0.3709], ["O", 0.1397, 0.8863, 0.3951], ["O", 0.9125, 0.0662, 0.4804], ["Zn", 0.4888, 0.9215, 0.232], ["Zn", 0.6539, 0.6693, 0.3112], ["Ti", 0.4967, 0.5785, 0.7907], ["O", 0.6718, 0.0536, 0.6002], ["O", 0.6594, 0.6526, 0.475], ["Zn", 0.7956, 0.6825, 0.5786], ["O", 0.3297, 0.524, 0.3252], ["O", 0.2793, 0.9302, 0.6043]]}, "structure_after_r2scan": {"lattice_angstrom": [[11.481, 0.19, -0.074], [0.19, 11.483, 0.025], [-0.074, 0.025, 11.679]], "sites_fractional": [["O", 0.4316, 0.9581, 0.7682], ["O", 0.5012, 0.8666, 0.062], ["O", 0.4484, 0.5738, 0.5414], ["O", 0.0077, 0.0566, 0.2126], ["O", 0.303, 0.2765, 0.3915], ["O", 0.1433, 0.4512, 0.1713], ["O", 0.2232, 0.2302, 0.1857], ["Zn", 0.6861, 0.7166, 0.8446], ["Zn", 0.6051, 0.9913, 0.7433], ["Zn", 0.8721, 0.881, 0.8517], ["O", 0.1508, 0.8103, 0.7301], ["O", 0.2744, 0.385, 0.6111], ["O", 0.4602, 0.6031, 0.1019], ["O", 0.3621, 0.216, 0.751], ["Zn", 0.6228, 0.928, 0.4651], ["O", 0.3919, 0.7191, 0.6985], ["Zn", 0.6237, 0.9467, 0.9852], ["Ti", 0.3032, 0.873, 0.455], ["Zn", 0.0707, 0.9677, 0.7603], ["Zn", 0.8152, 0.3769, 0.1786], ["O", 0.0335, 0.3375, 0.5727], ["Zn", 0.3074, 0.5599, 0.6362], ["Zn", 0.6554, 0.2111, 0.5082], ["Ti", 0.5385, 0.7009, 0.5568], ["Zn", 0.5347, 0.4373, 0.1388], ["Zn", 0.7057, 0.4186, 0.6353], ["Ti", 0.3201, 0.8427, 0.7551], ["O", 0.6869, 0.4568, 0.0752], ["O", 0.318, 0.7499, 0.1545], ["Ti", 0.1755, 0.313, 0.5111], ["Ti", 0.4167, 0.6481, 0.2506], ["Ti", 0.9515, 0.5962, 0.8714], ["O", 0.7044, 0.8803, 0.8508], ["O", 0.0665, 0.5583, 0.7452], ["Zn", 0.9579, 0.4428, 0.6694], ["Zn", 0.405, 0.1337, 0.3888], ["Ti", 0.1659, 0.1584, 0.908], ["O", 0.5248, 0.6736, 0.9059], ["O", 0.1793, 0.6339, 0.556], ["O", 0.2965, 0.7884, 0.9136], ["Zn", 0.989, 0.7702, 0.3938], ["O", 0.0892, 0.6634, 0.3039], ["Ti", 0.0602, 0.2054, 0.1946], ["O", 0.0272, 0.9116, 0.9155], ["O", 0.4257, 0.1241, 0.5583], ["Ti", 0.1984, 0.5978, 0.4035], ["O", 0.5553, 0.525, 0.2899], ["O", 0.8892, 0.8757, 0.3108], ["O", 0.9625, 0.716, 0.5427], ["Zn", 0.432, 0.289, 0.6148], ["Ti", 0.6323, 0.1488, 0.2329], ["O", 0.9599, 0.2912, 0.0898], ["Ti", 0.4167, 0.7436, 0.0231], ["Ti", 0.3038, 0.0879, 0.646], ["O", 0.6517, 0.9695, 0.307], ["O", 0.5123, 0.7606, 0.2923], ["O", 0.8725, 0.5304, 0.2007], ["O", 0.9312, 0.4305, 0.8601], ["Zn", 0.7125, 0.4427, 0.9141], ["O", 0.6851, 0.0408, 0.1118], ["O", 0.6098, 0.4621, 0.7863], ["Ti", 0.8235, 0.9936, 0.5857], ["Zn", 0.0246, 0.5708, 0.167], ["O", 0.1022, 0.8424, 0.1183], ["O", 0.1843, 0.3256, 0.9098], ["O", 0.7264, 0.7502, 0.1813], ["O", 0.9115, 0.977, 0.7131], ["Zn", 0.5302, 0.4647, 0.4355], ["Ti", 0.0583, 0.6977, 0.6676], ["O", 0.4476, 0.0866, 0.2058], ["O", 0.4865, 0.8464, 0.5138], ["O", 0.5514, 0.2483, 0.1094], ["O", 0.6155, 0.6815, 0.6949], ["O", 0.3069, 0.7262, 0.3829], ["Zn", 0.7654, 0.609, 0.0948], ["O", 0.5627, 0.3588, 0.5562], ["O", 0.8191, 0.534, 0.6563], ["Ti", 0.3851, 0.2023, 0.1217], ["O", 0.0333, 0.2475, 0.3387], ["Zn", 0.1353, 0.7731, 0.9636], ["O", 0.7891, 0.2894, 0.5558], ["O", 0.3627, 0.5087, 0.7905], ["Zn", 0.2797, 0.3661, 0.785], ["O", 0.7537, 0.2389, 0.2403], ["O", 0.3572, 0.9715, 0.3585], ["O", 0.7942, 0.6142, 0.9277], ["Zn", 0.9239, 0.2458, 0.4731], ["O", 0.0442, 0.6312, 0.9919], ["Zn", 0.2235, 0.399, 0.0436], ["O", 0.3709, 0.3736, 0.1454], ["O", 0.1078, 0.0991, 0.0352], ["Ti", 0.0137, 0.9624, 0.0723], ["O", 0.7738, 0.2733, 0.9213], ["Zn", 0.6662, 0.1819, 0.9983], ["O", 0.1902, 0.1578, 0.5636], ["O", 0.5667, 0.1841, 0.3733], ["O", 0.013, 0.1865, 0.849], ["O", 0.9324, 0.7301, 0.7802], ["O", 0.3314, 0.1509, 0.9864], ["O", 0.5917, 0.0873, 0.8846], ["O", 0.7668, 0.8548, 0.5444], ["Zn", 0.4296, 0.1058, 0.8639], ["Ti", 0.7745, 0.8983, 0.2058], ["Zn", 0.1906, 0.8104, 0.2513], ["Ti", 0.9288, 0.2901, 0.9313], ["O", 0.2089, 0.0514, 0.7944], ["Ti", 0.2534, 0.3814, 0.2771], ["O", 0.8634, 0.915, 0.0726], ["O", 0.1526, 0.4432, 0.4008], ["Zn", 0.0065, 0.0014, 0.368], ["O", 0.1369, 0.8875, 0.3961], ["O", 0.9086, 0.0702, 0.4797], ["Zn", 0.4904, 0.9193, 0.232], ["Zn", 0.6601, 0.6636, 0.3062], ["Ti", 0.5024, 0.5826, 0.7829], ["O", 0.6696, 0.0553, 0.6028], ["O", 0.6646, 0.6515, 0.4694], ["Zn", 0.7977, 0.681, 0.5771], ["O", 0.3268, 0.5236, 0.3191], ["O", 0.2801, 0.9287, 0.6037]]}, "run_times": ["r²SCAN and HSE06 on the channel's crystal in our DFT code (4 atoms): 11 s on 16 vCPUs (Intel Xeon).", "melt, quench and vibrations of the glass with PET-MAD, 6 runs (120 atoms): 2,623 to 2,769 s each on 4 vCPUs (AMD EPYC).", "r²SCAN relaxation of the glass in our DFT code, 6 runs (120 atoms): 228 to 1,535 s each on 16 vCPUs (AMD EPYC, Intel Xeon).", "levels of the glass in our DFT code, once with HSE06 and twice with dielectric-dependent PBE0, 6 runs (120 atoms): 412 to 1,030 s each on 16 vCPUs (AMD EPYC, Intel Xeon).", "melt and quench of the insulator on the channel with PET-MAD, 10 runs (304 atoms): 596 to 3,582 s each on 16 vCPUs (AMD EPYC, Intel Xeon).", "r²SCAN relaxation of the stack in our DFT code, 10 runs (394 atoms): 591 to 1,697 s each on 16 vCPUs (Intel Xeon)."]}